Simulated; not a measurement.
{"formula": "SrIrGa6", "space_group": "P4/mmm", "property": "orbital make-up of the electronic states", "method": {"name": "r²SCAN, with Löwdin's projections of the states", "program": "our DFT code", "known_error": "In our tests on 61 crystals, our DFT code and VASP agreed within 0.05 eV on a centre and 1 point on a share nine times in ten, but another choice of orbitals often changes a share by 10 to 60% of itself, and typically moves a centre by 0.1 eV, or by 0.3 for an early metal's d and 0.7 for a metal's p."}, "notes": ["Our DFT code projects the states on free atoms' orbitals, made orthogonal by Löwdin's method, and our own script averages over energy, so counts and shares are approximate.", "A shell's centre is the mean energy of the middle 80% of its filled states, over all its element's atoms, and its marks are the means around their 10% and 90% points. Its count includes its share of the bonds, so a formally empty shell has one too.", "Energies are from the Fermi level, and states are counted down to −12 eV, or −17 for Ga 4s and Ga 4p. A shell may have gaps between its marks, so its centre is a mean and needn't be a level. Weight in a distant band can pull a mark far out, and the centre too.", "Densities of states are of both spins, and are converged to about 5%, except beside narrow peaks and in dips. Those at the Fermi level are averaged over about 0.1 eV, so beside a steep edge they take in its tail.", "The rest of the states lies in shells that aren't named, such as most elements' outer s, or in no orbital, as between the atoms. Most metals' empty p shells aren't projected on, so their neighbours' counts and shares take in part of that weight.", "The empty d shell of Sr is projected on for the shares, and not for the counts.", "The d shell of Sr is wide enough to take in part of the neighbours' states, so its weight at the Fermi level can be too high.", "These states are calculated without spin–orbit coupling, which would split Ir 5d."], "structure": {"cell": {"a": 4.311, "c": 8.286}, "sites": [["Sr", "1a", 0, 0, 0], ["Ir", "1b", 0, 0, 0.5], ["Ga", "2h", 0.5, 0.5, 0.1493], ["Ga", "4i", 0, 0.5, 0.3345]], "relaxed_in": "r²SCAN", "starting_structure": "a calculated one from the Alexandria database"}, "values": {"filled_shells": {"Ir 5d": {"electrons_per_atom": 8.1, "centre_eV": -2.77, "lower_mark_eV": -5.1, "upper_mark_eV": -1.1}, "Ga 4s": {"electrons_per_atom": 1.1, "centre_eV": -6.63, "lower_mark_eV": -9.7, "upper_mark_eV": -2.3}, "Ga 4p": {"electrons_per_atom": 2.2, "centre_eV": -3.48, "lower_mark_eV": -8.2, "upper_mark_eV": -0.7}}, "states_at_the_fermi_level_per_eV_per_atom": 0.33, "mean_states_per_eV_per_atom_in_ranges_from_the_fermi_level": {"−1.5 to 0 eV": 0.46, "−0.3 to 0 eV": 0.31, "0 to 0.3 eV": 0.32, "0 to 1.5 eV": 0.27}, "shares_at_the_fermi_level_percent": {"Ga 4p": 63, "Ir 5d": 14, "Sr 4d": 11, "Ga 4s": 8, "the rest": 4}, "states_at_the_fermi_level_per_eV_per_atom_of_its_element": {"Sr 4d": 0.3, "Ir 5d": 0.37, "Ga 4s": 0.035, "Ga 4p": 0.28}}, "ground_state": {"method": "r²SCAN", "program": "our DFT code", "energy_above_hull_meV_per_atom": 16, "magnetic_order": "none"}, "notes_on_the_results": {"notes": ["Within 1.5 eV of the Fermi level the density of states, per eV and atom and averaged over about 0.1 eV, is highest (0.63) at the lower end of that range. Within 1.5 eV of the Fermi level it is lowest (0.15) at +1.25 eV."]}, "run_times": {"this_property": ["Our DFT code, r²SCAN single point with density of states, 2 runs (8 atoms, 320 k-points, 1,800-point k-mesh for the density of states): 11 to 13 s each on 16 vCPUs (AMD EPYC).", "Of these, the runs added for the analysis of the shells (methods run: r²SCAN) used 3.5 vCPU-minutes.", "Of these, the runs added for the analysis of the Fermi level (methods run: r²SCAN) used 2.9 vCPU-minutes.", "A calculation may also rest on runs that weren't added for it."]}}